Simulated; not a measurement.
{"formula": "CaFe3F9", "space_group": "P2_1/m", "property": "orbital make-up of the electronic states", "method": {"name": "r²SCAN+U (U = 2.5 eV on Fe), with Löwdin's projections of the states", "program": "our DFT code", "known_error": "In our tests on eleven compounds of Cr to Ni, VASP's U, which acts on other orbitals than our DFT code's, gave the d states 1 to 9 points more of the valence edge, in one made the lowest empty state another band's, and moved the d states' centre up by up to 0.4 eV and the anion's p down by up to 0.6 in the five where those were compared, while another choice of orbitals often changes a share by 10 to 60% of itself."}, "notes": ["Our DFT code projects the states on free atoms' orbitals, made orthogonal by Löwdin's method, and our own script averages over energy, so counts and shares are approximate.", "A shell's centre is the mean energy of the middle 80% of its filled states, over all its element's atoms, and its marks are the means around their 10% and 90% points. Its count includes its share of the bonds, so a formally empty shell has one too.", "What a shell has below the lowest energy that is counted, as in the 2s bands of N, O and F, is left out, so its count can be short.", "Energies are from the valence-band top, and states are counted down to −12 eV. A shell may have gaps between its marks, so its centre is a mean and needn't be a level. Weight in a distant band can pull a mark far out, and the centre too.", "The U lowers the filled states of the shell that it acts on and raises the empty ones, so these figures depend on its size.", "The shares of the highest filled and the lowest empty state are means over any states that are degenerate with them. Those within 0.3 eV can differ, since a flatter band nearby can outweigh that state.", "The rest of the states lies in shells that aren't named, such as most elements' outer s, or in no orbital, as between the atoms. Most metals' empty p shells aren't projected on, so their neighbours' counts and shares take in part of that weight.", "The empty d shell of Ca is projected on for the shares, and not for the counts.", "The d shell of Ca is wide enough to take in part of the neighbours' states, so its weight in the filled states can be too high.", "The remaining notes are on the crystal's structure and ground state.", "In our tests on five chlorides and bromides, the gap in r²SCAN with a U was up to 1.5 eV too narrow. We have tested no fluoride, whose gap may be several eV too narrow.", "r²SCAN+U can choose the wrong magnetic order, or give one to a crystal that really has none."], "caution": "The crystal's structure or ground state is in some doubt; see the notes after the results.", "structure": {"cell": {"a": 5.418, "b": 7.472, "c": 8.235, "beta": 94.02}, "sites": [["Ca", "2e", 0.0333, 0.25, 0.4271], ["Fe", "2a", 0, 0, 0], ["Fe", "4f", 0.4662, 0.0071, 0.6952], ["F", "2e", 0.0962, 0.25, 0.9738], ["F", "2e", 0.3123, 0.25, 0.649], ["F", "2e", 0.4016, 0.25, 0.3067], ["F", "4f", 0.1255, 0.5629, 0.789], ["F", "4f", 0.2481, 0.5481, 0.4738], ["F", "4f", 0.3149, 0.5509, 0.1076]], "relaxed_in": "r²SCAN+U (U = 2.5 eV on Fe)", "starting_structure": "a calculated one from the Alexandria database"}, "values": {"filled_shells": {"Fe 3d": {"electrons_per_atom": 5.9, "centre_eV": -4.66, "lower_mark_eV": -8.7, "upper_mark_eV": -1.0}, "F 2p": {"electrons_per_atom": 5.7, "centre_eV": -5.23, "lower_mark_eV": -7.0, "upper_mark_eV": -3.7}}, "shares_within_0.3_eV_of_the_valence_band_top_percent": {"Fe 3d": 93, "F 2p": 6}, "shares_within_0.3_eV_of_the_conduction_band_bottom_percent": {"Fe 3d": 92, "F 2p": 7, "the rest": 1}, "shares_of_the_highest_filled_state_percent": {"Fe 3d": 92, "F 2p": 8}, "shares_of_the_lowest_empty_state_percent": {"Fe 3d": 93, "F 2p": 6}}, "ground_state": {"method": "r²SCAN+U", "program": "our DFT code", "energy_above_hull_meV_per_atom": 22, "magnetic_order": "antiferromagnetic"}, "notes_on_the_results": {"notes": ["The remaining notes are on the crystal's structure and ground state.", "The electrons with a U may settle in several states, and this is the lowest that a search found in this cell."]}, "run_times": {"this_property": ["Our DFT code, r²SCAN+U single point with density of states, 2 runs (26 atoms, 60 k-points, 560-point k-mesh for the density of states, spin-polarised): 3.4 to 9.3 min each on 16 vCPUs (AMD EPYC).", "Of these, the runs added for the analysis of the shells (methods run: r²SCAN+U) used 2.5 vCPU-hours.", "Of these, the runs added for the analysis of the band edges (methods run: r²SCAN+U) used 55 vCPU-minutes.", "A calculation may also rest on runs that weren't added for it."]}}